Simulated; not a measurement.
{"formula": "SrTaO2N", "space_group": "C222_1", "property": "band gap", "method": {"name": "HSE06, without phonons or spin–orbit coupling, but for the values that name the coupling", "program": "dft", "known_error": "In our tests on 25 oxides of early transition metals to which it gave 2 to 4 eV, HSE06 missed the measured gap, mostly an edge of absorption, by 0.4 eV on average, and was usually too wide."}, "notes": ["The change that spin–orbit coupling makes to the gap is from HSE06 made self-consistent with it.", "Coordinates of k are in the reciprocal axes of the conventional cell."], "structure": {"cell": {"a": 7.966, "b": 8.061, "c": 8.138}, "sites": [["Sr", "8c", 0.2427, 0.0011, 0.2494], ["Ta", "8c", 0.0008, 0.2586, 0.9912], ["O", "4a", 0.9606, 0, 0], ["O", "4b", 0, 0.2375, 0.25], ["O", "8c", 0.249, 0.2124, 0.9997], ["N", "4a", 0.5342, 0, 0], ["N", "4b", 0, 0.7558, 0.25]], "relaxed_in": "r²SCAN", "starting_structure": "a calculated one from the Open Quantum Materials Database"}, "values": {"band_gap_eV": 2.1, "gap_type": "indirect", "valence_top_at": "zone-boundary point k = (0, 1, 0)", "conduction_bottom_at": "Γ", "least_direct_gap_eV": 2.15, "least_direct_gap_at": "Γ", "band_gap_with_spin_orbit_eV": 2.01, "least_direct_gap_with_spin_orbit_eV": 2.06}, "measured": ["Measured on SrTaO2N (I4/mcm): band gap 2.1 eV.", "Measured on SrTaO2N (alloy, I4/mcm): band gap 2.11 eV.", "Measured on SrTaO2N (tetragonal perovskite, I4/mcm): band gap 2.1 eV (powder, diffuse reflectance).", "Measured on SrTaO2N (perovskite, I4/mcm): optical gap 2.2 eV (diffuse reflectance).", "Measured on SrTaO2N (I4/mcm): optical gap 2.1 eV (powder, diffuse reflectance onset)."], "ground_state": {"method": "r²SCAN", "program": "dft", "energy_above_hull_meV_per_atom": 0, "band_gap_eV": 1.44, "band_gap_with_spin_orbit_eV": 1.34, "magnetic_order": "none"}, "run_times": {"this_property": ["HSE06 single point, 2 runs (20 atoms): 15 s (16 k-points) and 32 s (64 k-points) on 16 vCPUs (AMD EPYC).", "HSE06+SOC single point (20 atoms, 16 k-points): 39 s on 16 vCPUs (AMD EPYC).", "Together these used 23 vCPU-minutes."]}}